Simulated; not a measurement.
{"formula": "Mg8Pt2Cu", "space_group": "C2/m", "property": "Bader charges", "method": {"name": "r²SCAN, with Bader's analysis of the density", "program": "our DFT code", "known_error": "In our tests on over 100 crystals, our DFT code's and VASP's mean charges of an element differed by 0.01 e in the median, and by about 0.3 e at most, in perchlorates, where our DFT code's match a calculation with all the electrons."}, "notes": ["Sites are numbered by element in the order of the structure's list, and are given only where an element's atoms differ by 0.05 e or more.", "A Bader charge is not an oxidation state: in a salt it's usually smaller, and in an alloy it also counts how the atoms share the space.", "Our own script averages the atoms' charges, and gives any maximum of the density on a bond between two like atoms of a non-metal or metalloid to those atoms.", "Electrons between the atoms, as in an electride, count as an atom's unless the density has a maximum there.", "The values leave out spin–orbit coupling."], "values": {"mean_charges_e": {"Mg": 1.45, "Pt": -4.14, "Cu": -3.35}, "charges_of_unlike_sites_e": {"Mg1": 1.42, "Mg2": 1.49, "Mg3": 1.48, "Mg4": 1.43}, "mean_basin_volumes_Å3": {"Mg": 7.4, "Pt": 49.8, "Cu": 44.7}}, "structure": {"cell": {"a": 15.346, "b": 4.472, "c": 6.373, "beta": 111.44}, "sites": [["Mg", "4i", 0.1032, 0, 0.4448], ["Mg", "4i", 0.1663, 0, 0.94], ["Mg", "4i", 0.305, 0, 0.7185], ["Mg", "4i", 0.4772, 0, 0.2282], ["Pt", "4i", 0.3196, 0, 0.3154], ["Cu", "2a", 0, 0, 0]], "relaxed_in": "r²SCAN", "starting_structure": "a calculated one from the Alexandria database"}, "ground_state": {"method": "r²SCAN", "program": "our DFT code", "energy_above_hull_meV_per_atom": 50, "magnetic_order": "none"}, "run_times": {"this_property": ["Our DFT code, r²SCAN single point with Bader charges (11 atoms, 480 k-points): 19 s on 16 vCPUs (AMD EPYC)."]}}